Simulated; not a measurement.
{"title": "A matched pair for the selective deposition of Al: AlHMe₂, with aniline as the inhibitor, on TiN(100) and on SiO₂", "precursor": "AlHMe₂ [hydridodimethylaluminium]", "inhibitor": "aniline", "co-reactant": "H₂ [hydrogen]", "series": ["Selective deposition: each precursor, after aniline, on two surfaces. The first is bare TiN(100), and the second is amorphous SiO₂ with 4.1 OH per nm²"], "method": "Plane-wave PAW DFT, on periodic slabs. Learned potentials quenched any glass and proposed the poses and paths, and r²SCAN+rVV10 refined the lowest, so it gives the structures, bond lengths and charges. The other functionals' energies are single points on those structures, with hybrids only where the slab has a gap. A lower pose or path may exist, and only a few sorts of first reaction were searched. On a layer those were up to three sorts at what is left of the surface, and one attack on the inhibitor.", "known_errors": "Such calculations failed our test of whether they predict a measured selectivity. A kinetic rule, which we fixed beforehand, turned their energies into a call of growth on one surface, on the other, or with no selectivity. It was right for 22 of 50 published cases (44%), where always saying “no selectivity” is right for 25. Of the 25 selective cases it got 6 and had 3 backwards, and it called 9 of the other 25 selective. Where all the functionals agreed it was right for 19 of 38. On 24 further cases it got 11, as does that same guess. This tests the slabs, the energies and that rule together, and says nothing of any one energy's accuracy. The simpler comparisons of rates that are given here weren't tested themselves, and neither they nor the methods' agreement should be read as a forecast of whether or where a film grows. Each surface is one small, ideal patch, which is taken to stay as it is. A rate is that of the most reactive site that was found, however scarce, so a face with few such sites can seem as reactive as one with many. Steps, grain boundaries, dirt, later reactions, the precursor's decomposition in the gas and the growth of nuclei are left out, so a ratio of first steps' rates isn't a film's selectivity. This method's transition states missed our check against measurements: r²SCAN+rVV10 put 18 of 19, mostly of small molecules on silicon and metals, lower against the gas than experiments do, and was off by 0.38 eV on average (76% of their mean size, or 3.7 decades in a rate at 250 °C), and rev-vdW-DF2 by 0.30 eV (59%). A second check judged r²SCAN+rVV10's mean errors by pass marks that we fixed beforehand. Its measurements are mostly of small molecules, and its desorptions mostly of weakly bound ones, near 200 K. The 55 free-energy barriers to desorption from metals were 22% off, mostly too high, which passes, but is no better than guessing one value for all (rev-vdW-DF2 was 30% off, mostly too low, and misses). Without Au and Ag r²SCAN+rVV10's error is 32%, which would miss. The 31 on bare oxides and graphite were 18% off, which passes (rev-vdW-DF2 was 29% off, and misses). The 20 prefactors of desorption were 1.5 decades off, mostly too high, which only just passes, but is no better than guessing one value for all. The 16 free-energy barriers to a first reaction on metals were 26% off, mostly too low, which misses (rev-vdW-DF2 was 26% off, mostly too low, and misses). The 14 free-energy barriers to a layer's decomposition on metals were 51% off, mostly too high, which misses, and is no better than guessing one value for all (rev-vdW-DF2 was 50% off, and misses). The worst was four times too high, in a perfect layer that left its fragments no free site, and 3 more layers gave no value. The 10 chances that a precursor reacts at a collision were 4.2 decades off, too high in 8, which misses, and is no better than guessing one value for all (rev-vdW-DF2 was 4.0 decades off, too high in 8, and misses). About half of those references are our estimates from the dose that saturates a face, whereas the calculation is for its best site. The 12 chances that H₂ or CH₄ reacts at a collision with a metal were 1.6 decades off, too high in 12, which passes (rev-vdW-DF2 was 1.0 decades off, too high in 10, and passes). The 43 full layers' densities were 27% off, which misses. On metals the outcome was right for 42 of 43 molecules that react on heating, and 18 of 27 that leave whole, which misses. Another 5 of its slowest cases hadn't ended. No rate was checked for a precursor of Mo, Ru or Hf, on a native oxide, or for any precursor on a layer. The SiO₂ slab isn't in its lowest form. The values here count from the slab as it was prepared, unless they say otherwise.", "definitions": "Energies are electronic ones, in eV, with no zero-point term. A binding energy, a top and a reaction energy count from the surface and the molecule apart, and are negative where they lie lower. A reaction's top is its highest saddle, or what stands in for one, and its products may lie higher still. Its barrier is that top above the whole molecule's bound state, as it's given. No barrier was searched between that state and the gas or a path's start, so the desorption barrier is taken as the binding's size. A reaction's values are those of the site where its path was followed, and its product may lie lower at another. A table of the fastest reaction's rates takes each method's own fastest at each temperature. But on a layer each reaction's way in from the gas was followed too, and gives the top where it's the harder step. A layer's loss counts from the intact layer, with any co-reactant apart. It's that of one of the better-held molecules, so a weaker one may go sooner, and the last ones later. A method that has no value for it is given r²SCAN+rVV10's in the fates. Those and the uptakes are a freshly dosed layer's, before any co-reactant. A star marks what is bound to the surface, and ·H a molecule or ligand that has taken up a hydrogen.", "rates": {"about": "Rates are by transition-state theory, from each named method's energies on r²SCAN+rVV10's structures, with a value for each temperature. The spread is the range of the methods' logarithms. rev-vdW-DF2 and optB88-vdW are close kin, so their agreement shows little. Gases are ideal, with their translation, rigid rotation, symmetry number and spin. Calculated vibrations are r²SCAN+rVV10's harmonic ones, of the whole molecule and of the surface's light atoms that it engages. A small imaginary one counts as real, and any under 50 cm⁻¹ is raised to that. Vibrations from the clean face are r²SCAN+rVV10's harmonic ones for the same sort of state without the inhibitor, so they leave out any entropy that crowding takes. Estimated vibrations come from a rule of ours, which turns a gas's rigid motions into soft vibrations and is fitted to calculated ones, so their prefactors are only typical ones. On 919 calculated states, most of them outside that fit, it misses the free energy's thermal part by 12% on average (about 13-fold in a rate at 280 °C), and by far more with bulky ligands, so it's shifted to match a like calculated state where there is one. Every site is taken to cover 0.2 nm², to match the calculated one, to ignore its neighbours and to trap each molecule that strikes it while it's empty. Desorption follows from that by detailed balance. “At once” marks a constant over kT/h, about 10¹³ s⁻¹, where this theory fails and no spread is given. A reaction's rate is how fast an unreacted site is converted for good, if that were its only reaction. A product can fall back until its by-product leaves, or until a further step uses it up, which is assumed to take a second. Only the time that a site spends unreacted is counted, so a rate can exceed that step's. A layer's group that leaves as a molecule counts as lost only once it's in the gas. An H atom that splits off an arriving molecule on a metal is assumed not to return. The rate includes the wait for a molecule, so it can't exceed the collisions, and methods that all reach that limit may still differ on the barrier. Tunnelling, other conformers and a weakly bound molecule's free gliding are left out, so the spread isn't the whole error. These are single steps on an ideal face, and not rates of growth.", "celsius": [150, 250, 350], "pressures_Pa": {"precursor": 10, "inhibitor": 100, "co-reactant": 100}}, "surfaces": {"TiN(100)": {"is": "bare TiN(100)", "work_function_eV": {"r²SCAN+rVV10": 2.79}}, "SiO₂": {"is": "amorphous SiO₂ with 4.1 OH per nm²", "note": "This is one patch of 1.5 nm² of one glass, whose sites differ from each other and from other patches'. It has strained small rings, and hollows about 5 Å deep.", "slab's_band_edges_from_the_vacuum_eV": {"r²SCAN+rVV10": {"highest_filled": -8.15, "lowest_empty": -1.93}, "HSE06-D3(BJ)": {"highest_filled": -9.09, "lowest_empty": -1.75}}}}, "precursor_on_the_clean_surfaces": {"TiN(100)": {"cell": "1.16 nm², 104 atoms before the gas, 3×3 k-points and 510 eV", "whole_molecule": {"held_by": "1 bond between its Al and the face's N and 1 bond between its H and the face's Ti", "shortest_distances_Å": {"its Al to the face's N": 1.91, "its H to the face's Ti": 1.95}, "its_most_stretched_bond": "Al–H, by 6%", "bader_charge_of_the_bound_molecule_e": 0.07, "binding_energy_eV": {"r²SCAN+rVV10": -2.58, "rev-vdW-DF2": -2.23, "optB88-vdW": -2.31, "spread": "0.35 eV (14%)"}, "vibrations": "calculated", "desorption": {"log10_prefactor_per_second_at_250_C": 19.1, "log10_rate_constant_per_second": {"r²SCAN+rVV10": [-10.3, -4.6, -0.8], "rev-vdW-DF2": [-6.0, -1.2, 2.0], "optB88-vdW": [-7.0, -2.0, 1.3], "spread": [4.3, 3.4, 2.8]}}}, "fastest_reaction_by_r²SCAN+rVV10_at_250_C": {"equation": "AlHMe₂ → C₂H₆Al* + H*, by C–H scission, on the face's metal atoms", "doubts": ["Some of these results are doubtful; see the notes after them."], "sort": "scission of one of its C–H bonds on the face's metal atoms", "lengths_at_its_top_Å": {"C–H, parting": 1.79}, "bader_charge_of_the_gas's_atoms_at_its_end_e": -0.86, "reaction_energy_eV": {"r²SCAN+rVV10": -1.52, "rev-vdW-DF2": -0.99, "optB88-vdW": -1.16, "spread": "0.53 eV (35%)"}, "vibrations": "calculated", "log10_prefactor_per_second_at_250_C": 12.5, "notes_on_the_results": {"doubts": ["By r²SCAN+rVV10 at 250 °C its H could return within a second, so its rate holds only if that H is carried off."]}}, "other_reactions": [{"equation": "AlHMe₂ → C₂H₆Al* + H*, by C–H scission, with the H going to the face's N", "r²SCAN+rVV10": {"reaction_energy_eV": -1.17}, "notes_on_the_results": {"doubts": ["At 250 °C its product mostly falls back."]}}, {"equation": "AlHMe₂ → AlMe₂* + H*", "r²SCAN+rVV10": {"reaction_energy_eV": -1.1}, "notes_on_the_results": {"doubts": ["At 250 °C its product mostly falls back."]}}]}, "SiO₂": {"cell": "1.45 nm², 101 atoms before the gas, 1×1 k-points and 540 eV", "doubts": ["Some of these results are doubtful; see the notes after them."], "whole_molecule": {"held_by": "1 bond between its Al and the face's O and 2 dihydrogen bonds between its H and the face's H", "shortest_distances_Å": {"its Al to the face's O": 1.94, "its H to the face's H": 1.74}, "its_most_stretched_bond": "Al–H, by 4%", "bader_charge_of_the_bound_molecule_e": 0.09, "binding_energy_eV": {"r²SCAN+rVV10": -1.38, "rev-vdW-DF2": -1.2, "optB88-vdW": -1.3, "HSE06-D3(BJ)": -1.37, "ωB97M-V": -1.26, "spread": "0.18 eV (13%)"}, "vibrations": "calculated", "desorption": {"log10_prefactor_per_second_at_250_C": 18.2, "log10_rate_constant_per_second": {"r²SCAN+rVV10": [2.8, 5.7, 7.7], "rev-vdW-DF2": [4.9, 7.5, 9.2], "optB88-vdW": [3.8, 6.5, 8.4], "HSE06-D3(BJ)": [3.0, 5.9, 7.9], "ωB97M-V": [4.2, 6.9, 8.7], "spread": [2.1, 1.8, 1.5]}}}, "fastest_reaction_by_r²SCAN+rVV10_at_250_C": {"equation": "O–H* + AlHMe₂ → O–AlHMe* + CH₄", "sort": "exchange of its Me with the face's O–H", "lengths_at_its_top_Å": {"O–H, parting": 1.11, "Al–C, parting": 2.05, "H–C, forming": 1.56, "Al–O, forming": 1.82}, "reaction_energy_with_the_by_product_in_the_gas_eV": {"r²SCAN+rVV10": -2.87, "rev-vdW-DF2": -2.67, "optB88-vdW": -2.78, "HSE06-D3(BJ)": -2.78, "ωB97M-V": -2.77, "spread": "0.20 eV (7%)"}, "desorption_barrier_of_the_by_product_eV": "The products lie under 0.1 eV higher apart than where the path ended, which may be a strained state.", "vibrations": "calculated", "log10_prefactor_per_second_at_250_C": 12.4}, "other_reactions": [{"equation": "AlHMe₂ → AlC₂H₆* + H*", "r²SCAN+rVV10": {"reaction_energy_eV": -2.22}}, {"equation": "O–H* + AlHMe₂ → O–AlMe₂* + H₂", "notes_on_the_results": {"doubts": ["No path was found."]}}], "notes_on_the_results": {"doubts": ["No result was reached for exchange of its H with the face's O–H, which might be fast."]}}}, "inhibitor_on_the_clean_surfaces": {"TiN(100)": {"cell": "1.16 nm², 104 atoms before the gas, 3×3 k-points and 510 eV", "whole_molecule": {"held_by": "1 bond between its N and the face's Ti", "shortest_distances_Å": {"its N to the face's Ti": 2.37}, "bader_charge_of_the_bound_molecule_e": -0.05, "binding_energy_eV": {"r²SCAN+rVV10": -1.35, "rev-vdW-DF2": -1.16, "optB88-vdW": -1.31, "spread": "0.19 eV (14%)"}, "vibrations": "calculated", "desorption": {"log10_prefactor_per_second_at_250_C": 17.6, "log10_rate_constant_per_second": {"r²SCAN+rVV10": [2.8, 5.7, 7.6], "rev-vdW-DF2": [5.0, 7.5, 9.1], "optB88-vdW": [3.2, 6.0, 7.9], "spread": [2.2, 1.8, 1.5]}}}, "fastest_reaction_by_r²SCAN+rVV10_at_250_C": {"equation": "aniline → NHPh* + H*, by N–H scission, with the H going to the face's N", "doubts": ["Some of these results are doubtful; see the notes after them."], "sort": "scission of its N–H bond at the face's N", "lengths_at_its_top_Å": {"N–H, parting": 1.37, "H–N, forming": 1.25}, "bader_charge_of_the_gas's_atoms_at_its_end_e": -0.31, "reaction_energy_eV": {"r²SCAN+rVV10": -0.71, "rev-vdW-DF2": -0.42, "optB88-vdW": -0.57, "spread": "0.29 eV (41%)"}, "vibrations": "calculated and estimated", "log10_prefactor_per_second_at_250_C": 12.7, "notes_on_the_results": {"doubts": ["By r²SCAN+rVV10 at 250 °C its H could return within a second, so its rate holds only if that H is carried off."]}}, "other_reactions": [{"equation": "aniline → C₆H₆N* + H*, by C–H scission, on the face's metal atoms", "doubts": ["Some of these results are doubtful; see the notes after them."], "r²SCAN+rVV10": {"reaction_energy_eV": -0.55}, "notes_on_the_results": {"doubts": ["Its reaction energy is that of a lower form of the product, to which no way was calculated."]}}, {"equation": "aniline → C₆H₆N* + H*, by C–H scission, with the H going to the face's N", "r²SCAN+rVV10": {"reaction_energy_eV": -0.03}, "notes_on_the_results": {"doubts": ["At 250 °C its product mostly falls back."]}}]}, "SiO₂": {"cell": "1.45 nm², 101 atoms before the gas, 1×1 k-points and 540 eV", "whole_molecule": {"held_by": "1 hydrogen bond between its N and the face's H", "shortest_distances_Å": {"its N to the face's H": 1.73}, "bader_charge_of_the_bound_molecule_e": 0.11, "binding_energy_eV": {"r²SCAN+rVV10": -1.13, "rev-vdW-DF2": -1.03, "optB88-vdW": -1.3, "HSE06-D3(BJ)": -1.16, "ωB97M-V": -1.17, "spread": "0.27 eV (24%)"}, "vibrations": "calculated", "desorption": {"log10_prefactor_per_second_at_250_C": 17.4, "log10_rate_constant_per_second": {"r²SCAN+rVV10": [7.5, 9.0], "rev-vdW-DF2": [6.3, 8.5, 9.9], "optB88-vdW": [5.8, 7.7], "HSE06-D3(BJ)": [7.2, 8.8], "ωB97M-V": [7.1, 8.7]}}}, "fastest_reaction_by_r²SCAN+rVV10_at_250_C": {"equation": "OH* + aniline → NHPh* + H₂O", "doubts": ["Some of these results are doubtful; see the notes after them."], "sort": "condensation of its N–H with the face's O–H group", "lengths_at_its_top_Å": {"N–H, parting": 1.34, "O–H, parting": 1.34, "Si–N, forming": 1.85, "H–O, forming": 1.18}, "desorption_barrier_of_the_by_product_eV": {"r²SCAN+rVV10": 0.5, "rev-vdW-DF2": 0.38, "optB88-vdW": 0.46, "HSE06-D3(BJ)": 0.39, "ωB97M-V": 0.47, "spread": "0.12 eV (24%)"}, "vibrations": "calculated", "log10_prefactor_per_second_at_250_C": 11.8, "notes_on_the_results": {"doubts": ["An approximate top stands in for its transition state, so its rate is rough.", "Its top is a saddle that a separate search of ours found, and wasn't converged again here."]}}, "other_reactions": [{"equation": "aniline → NHPh* + H*, by N–H scission, opening one of the face's Si–O bonds", "r²SCAN+rVV10": {"reaction_energy_eV": -0.46}, "notes_on_the_results": {"doubts": ["At 250 °C its product mostly falls back."]}}]}}, "inhibitor_layers": {"TiN(100)": {"form": "a layer of C₆H₆N from aniline, held by N–Ti bonds (aniline → C₆H₆N* + ½ H₂)", "doubts": ["Some of these results are doubtful; see the notes after them."], "molecules_in_the_cell": 8, "height_Å": 6.5, "bonds_to_the_face": {"N–Ti": {"for_each_molecule": 1.0, "mean_Å": 1.97}}, "share_of_the_face_hidden_from_above": 0.92, "widest_opening_from_above_Å": 0.9, "widest_opening_with_one_missing_Å": 2.0, "energy_of_adding_the_first_eV": {"r²SCAN+rVV10": -1.27, "rev-vdW-DF2": -0.99, "optB88-vdW": -1.19, "spread": "0.28 eV (22%)"}, "loss_by_H₂": {"equation": "C₆H₆N* + H₂ → aniline + H*", "note": "In r²SCAN+rVV10 its top is crossed far faster than this, and the rate is set by the escape of what leaves.", "reaction_energy_with_the_by_product_adsorbed_eV": {"r²SCAN+rVV10": -0.02, "rev-vdW-DF2": 0.06, "optB88-vdW": 0.09, "spread": "0.11 eV"}, "reaction_energy_with_the_by_product_in_the_gas_eV": {"r²SCAN+rVV10": 1.66, "rev-vdW-DF2": 1.6, "optB88-vdW": 1.86, "spread": "0.26 eV (16%)"}, "vibrations": "calculated", "log10_rate_per_molecule_per_second": {"r²SCAN+rVV10": [-11.3, -7.4, -4.8], "rev-vdW-DF2": [-10.7, -6.9], "optB88-vdW": [-13.8, -9.4, -6.5]}}, "notes_on_the_results": {"doubts": ["The program warned of the cell with 4 molecules (density in vacuum).", "The program warned of the cell with 5 molecules (density in vacuum).", "The program warned of the cell with 6 molecules (density in vacuum).", "The program warned of the cell with 7 molecules (density in vacuum).", "The program warned of the cell with 8 molecules (density in vacuum).", "The program warned of the cell with 9 molecules (density in vacuum).", "The program warned of the layer with a hole (density in vacuum)."]}}, "SiO₂": {"form": "a layer of C₆H₆N from aniline, held by N–Si bonds, in place of some of the face's OH (aniline + OH* → C₆H₆N* + H₂O)", "molecules_in_the_cell": 5, "molecules_per_nm2": 3.4, "bonds_to_the_face": {"N–Si": {"mean_Å": 1.7}}, "hydrogen_bonds": {"the face's O–H to its N": {"for_each_molecule": 0.2, "mean_Å": 1.78}, "its N–H to the face's O": {"for_each_molecule": 0.2, "mean_Å": 2.17}}, "share_of_the_face_hidden_from_above": 0.81, "widest_opening_from_above_Å": 3.2, "widest_opening_with_one_missing_Å": 4.3, "energy_of_adding_the_first_eV": {"r²SCAN+rVV10": 0.11, "rev-vdW-DF2": 0.12, "optB88-vdW": -0.07, "HSE06-D3(BJ)": -0.05, "ωB97M-V": 0.0, "spread": "0.19 eV (173%)"}, "notes_on_the_results": {"doubts": ["By r²SCAN+rVV10 this form wouldn't be taken up in 100 s at 100 Pa and then stay for a second, between 100 and 300 °C, so the layer may not form.", "At 200 °C, with the inhibitor at 100 Pa and what it gives off at 0.1 Pa, this layer's free energy is about 0.4 eV a cell above that of a layer of 1 molecule, by r²SCAN+rVV10 and a lone molecule's thermal terms. So it would fill only with more of the inhibitor, or less of that gas."]}}}, "precursor_on_a_full_layer": {"TiN(100)": {"cell": "1.78 nm², with 264 atoms in the slab and its layer, 2×2 k-points and a cutoff of 510 eV", "not_searched": ["The clean face's reaction AlHMe₂ → AlMe₂* + H* wasn't searched here."], "whole_molecule": {"held_by": "bonding of its Al to an inhibitor's C", "shortest_distances_Å": {"its Al to an inhibitor's C": 2.48}, "height_of_its_Al_above_the_undisturbed_layer's_highest_heavy_atom_Å": 2.0, "bader_charge_of_the_bound_molecule_e": -0.01, "binding_energy_eV": {"r²SCAN+rVV10": -0.59, "rev-vdW-DF2": -0.46, "optB88-vdW": -0.6, "spread": "0.14 eV (24%)"}, "vibrations": "estimated", "desorption": {"log10_rate_constant_per_second": {"r²SCAN+rVV10": [12.6, "at once", "at once"], "rev-vdW-DF2": ["at once", "at once", "at once"], "optB88-vdW": [12.5, "at once", "at once"]}}}, "other_reactions": [{"equation": "AlHMe₂ → C₂H₆Al* + H*, by C–H scission, with the H going to the face's N", "doubts": ["Some of these results are doubtful; see the notes after them."], "r²SCAN+rVV10": {"reaction_energy_eV": 0.63}, "notes_on_the_results": {"doubts": ["At 250 °C its product mostly falls back.", "Its saddle wasn't followed down to the reactants and the products."]}}]}, "SiO₂": "It wasn't calculated, since this layer isn't shown to stay at any of these temperatures, by any of the methods."}, "precursor_on_a_layer_with_one_molecule_missing": {"TiN(100)": {"cell": "1.78 nm², with 251 atoms in the slab and its layer, 2×2 k-points and a cutoff of 510 eV", "not_searched": ["The clean face's reaction AlHMe₂ → AlMe₂* + H* wasn't searched here.", "The clean face's reaction AlHMe₂ → C₂H₆Al* + H*, by C–H scission, with the H going to the face's N wasn't searched here."], "whole_molecule": {"held_by": "bonding of its Al to an inhibitor's N, bonding of its H to the face's Ti and bonding of its C to the face's Ti", "shortest_distances_Å": {"its C to the face's Ti": 2.67, "its H to the face's Ti": 1.87, "its Al to an inhibitor's N": 2.0}, "height_of_its_Al_above_the_undisturbed_layer's_highest_heavy_atom_Å": -3.0, "bader_charge_of_the_bound_molecule_e": 0.12, "binding_energy_eV": {"r²SCAN+rVV10": -1.92, "rev-vdW-DF2": -1.69, "optB88-vdW": -1.83, "spread": "0.23 eV (12%)"}, "vibrations": "estimated", "desorption": {"log10_prefactor_per_second_at_250_C": 19.9, "log10_rate_constant_per_second": {"r²SCAN+rVV10": [1.3, 4.3], "rev-vdW-DF2": [-0.4, 6.1], "optB88-vdW": [-2.1, 2.1, 4.9]}}}, "other_reactions": [{"equation": "AlHMe₂ → C₂H₆Al* + H*, by C–H scission, on the face's metal atoms"}]}, "SiO₂": "It wasn't calculated, since this layer isn't shown to stay at any of these temperatures, by any of the methods."}, "comparison": {"about": "These are calculated steps on ideal slabs, and no forecast of whether or where a film grows, even where the methods agree. A rule that we built on such steps called 22 of 50 published cases of selective deposition rightly (44%), where always saying “no selectivity” gets 25. What follows comes from the same states as the rates above. The precursor's uptake is how often an empty site gains it for at least a second. Where the bound molecule stays that long, every collision is assumed to count, less any that a calculated saddle before that state turns back. Otherwise it's the collisions times the chance of its likeliest reaction that leaves its central atom there. It has a range where a product can fall back or carry that atom off, or where the whole molecule, if it ignored its neighbours, would fill most sites but leaves within a second, as the further step that uses that state up takes a second or no time. Where r²SCAN+rVV10 has a by-product leave within that second, its calculated exit is the further step, and gives no range. By our own criterion the inhibitor stays where a lone molecule takes the layer's form within 100 s at 100 Pa, and then can't return to the gas within a second. A form that loses an H to a metal, or an acidic one to a bare metallic nitride's N or a metal's adsorbed O (whose hop to the metal is assumed), stays instead unless it's over 0.2 eV uphill in free energy, with that H adsorbed or gone as H₂ at 0.1 Pa, and always where we lack the H's energy. The layer is then taken to be complete, unless heat removes one of its molecules, or takes one over the top of a scission on a metal (other than a β hydrogen's), within a second, which may only thin it, and the precursor then has no rate. Nor has it where a form that wouldn't last crosses such a top, or loses one of two fragments other than H, sooner than it returns to the gas. Otherwise, where no form stays the surface is taken to be clean, though a few molecules may still break there, and where only another form does, whose layer wasn't calculated, the precursor has no rate. A layer is full by our own cut-off on what a further molecule gains, and a missing molecule's site is as it was before the inhibitor came. Further bonds, cross-links and reactions of a molecule's leftover ligands are left out, and only a few sorts of loss were searched. A form that has given off a by-product is assumed not to return, though on a hydroxylated oxide it might, by taking a neighbouring OH's proton.", "the_inhibitor's_fate": {"TiN(100)": {"note": "These leave out its decomposition, which has no calculated rate.", "r²SCAN+rVV10": ["stays unless it decomposes", "stays unless it decomposes", "stays unless it decomposes"], "rev-vdW-DF2": ["stays unless it decomposes", "stays unless it decomposes", "stays unless it decomposes"], "optB88-vdW": ["stays unless it decomposes", "stays unless it decomposes", "stays unless it decomposes"]}, "SiO₂": {"r²SCAN+rVV10": ["reacts too slowly to stay", "reacts too slowly to stay", "reacts too slowly to stay"], "rev-vdW-DF2": ["reacts too slowly to stay", "reacts too slowly to stay", "reacts too slowly to stay"], "optB88-vdW": ["reacts too slowly to stay", "reacts too slowly to stay", "reacts too slowly to stay"], "HSE06-D3(BJ)": ["reacts too slowly to stay", "reacts too slowly to stay", "reacts too slowly to stay"], "ωB97M-V": ["reacts too slowly to stay", "reacts too slowly to stay", "reacts too slowly to stay"]}}, "log10_of_the_precursor's_uptake_on_TiN(100)_over_that_on_SiO₂": {"without the inhibitor": {"r²SCAN+rVV10": [0.0, 0.0, 0.0], "rev-vdW-DF2": [0.0, 0.0, "-3.3 to 0.0"], "optB88-vdW": [0.0, 0.0, "-2.6 to 0.0"], "spread": [0.0, 0.0, 3.3]}}, "at_250_C": {"the inhibitor": "By r²SCAN+rVV10, on TiN(100) the inhibitor stays unless it decomposes, and on SiO₂ it reacts too slowly to stay. On TiN(100) the layer's form lasts only if the H that it loses is carried off. On TiN(100) no rate is given for the layer's loss by heat. On SiO₂ the inhibitor would react in about 10^4.9 s, so a longer dose or a slightly lower barrier would leave some of it. On SiO₂ the inhibitor's own barrier is rough, as its top is no saddle.", "without the inhibitor": "By r²SCAN+rVV10, on TiN(100) the precursor binds by 2.6 eV and stays, and is assumed to be taken up at every collision, which is an upper limit, as any barrier on its way in is left out. On SiO₂ the precursor is taken up by reacting (O–H* + AlHMe₂ → O–AlHMe* + CH₄), at about 10^4 s⁻¹. Its calculated uptake is within tenfold on the two by all 3 methods. It's over 1 s⁻¹ on both by all 3 methods."}}, "run_times": {"about": "Measured hours of all the calculations that this pair draws on, most of which other records share. A card is a GPU.", "programs": ["dft", "dft", "PET-MAD-S 1.6.0", "simple-dftd3 1.7"], "r²SCAN+rVV10": {"core_hours": 1244.32}, "rev-vdW-DF2": {"core_hours": 180.26}, "optB88-vdW": {"core_hours": 199.34}, "HSE06-D3(BJ)": {"core_hours": 23.14, "card_hours": 0.09}, "ωB97M-V": {"core_hours": 48.45, "card_hours": 0.16}, "searches, and other runs": {"core_hours": 748.39, "card_hours": 0.27}}}